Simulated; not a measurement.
{"formula": "NaLiHSiB3O8", "space_group": "P2_1/c", "property": "relaxed structure and ground state", "method": {"name": "LAK", "program": "VASP 6.6.1", "in_general": "The crystal is relaxed with density functional theory in VASP, a plane-wave PAW code, using LAK, a meta-GGA functional, with spin. DFT starts from a learned potential's guess (PET-MAD or PET-OMat) where that lies near the starting structure, and from the starting structure too where the guess goes far. A few collinear magnetic orders are tried wherever a moment survives, and the relaxation keeps the starting symmetry unless such an order lowers it. All this is at 0 K, for perfectly ordered crystals, without zero-point energy, spin–orbit coupling, a Hubbard U or long-range dispersion forces. VASP gives the energies, forces and stresses, and our own optimiser moves the atoms and the cell, with the stress corrected for the finite cutoff."}, "values": {"volume_Å3_per_atom": 9.81, "density_g_per_cm3": 2.48, "formation_energy_eV_per_atom": -2.495, "band_gap_eV": 5.86, "least_direct_gap_eV": 5.86, "magnetic_order": "none"}, "structure": {"cell": {"a": 6.737, "b": 13.772, "c": 7.656, "beta": 124.07}, "sites": [["Na", "4e", 0.0304, 0.0078, 0.2467], ["Li", "4e", 0.4591, 0.1991, 0.1318], ["H", "4e", 0.3149, 0.6154, 0.0507], ["Si", "4e", 0.0405, 0.7482, 0.7038], ["B", "4e", 0.2348, 0.1506, 0.6888], ["B", "4e", 0.3153, 0.6499, 0.5796], ["B", "4e", 0.4665, 0.0046, 0.7155], ["O", "4e", 0.0307, 0.1534, 0.713], ["O", "4e", 0.1206, 0.6575, 0.3561], ["O", "4e", 0.1892, 0.2214, 0.5252], ["O", "4e", 0.2494, 0.0497, 0.6225], ["O", "4e", 0.2725, 0.717, 0.705], ["O", "4e", 0.3156, 0.5461, 0.6447], ["O", "4e", 0.4561, 0.1725, 0.8871], ["O", "4e", 0.472, 0.592, 0.163]], "relaxed_in": "LAK", "starting_structure": "a measured one from the Crystallography Open Database", "before_relaxation": {"space_group": "P2_1/c", "cell": {"a": 6.762, "b": 13.802, "c": 7.688, "beta": 124.09}, "sites": [["Na", "4e", 0.0267, 0.0094, 0.2456], ["Li", "4e", 0.462, 0.1995, 0.1383], ["H", "4e", 0.301, 0.6007, 0.064], ["Si", "4e", 0.0378, 0.7461, 0.7048], ["B", "4e", 0.2096, 0.1602, 0.6623], ["B", "4e", 0.308, 0.6507, 0.584], ["B", "4e", 0.471, 0.0022, 0.714], ["O", "4e", 0.0267, 0.1517, 0.7127], ["O", "4e", 0.115, 0.6584, 0.3491], ["O", "4e", 0.1843, 0.2241, 0.5105], ["O", "4e", 0.2543, 0.0506, 0.6239], ["O", "4e", 0.2673, 0.7182, 0.7102], ["O", "4e", 0.3154, 0.544, 0.648], ["O", "4e", 0.4511, 0.1725, 0.8802], ["O", "4e", 0.4701, 0.5949, 0.1638]]}}, "measured": ["Measured at 298 K: a = 6.762 Å, b = 13.802 Å, c = 7.688 Å and β = 124.09° (Whitfield et al., Acta Crystallographica B, 2007; COD 2102838). The relaxed volume is 1.0% smaller. In the measured cell, the relaxed fractional coordinates put every atom within 0.27 Å of its measured place."], "notes_on_the_results": {"notes": ["Relaxed NaLiHSiB₃O₈: space group P2_1/c, 60 atoms in the primitive cell, 9.81 Å³ per atom, 2.48 g/cm³", "Neighbours: Na has 6 O at 2.24 to 2.70 Å [2 more O at 3.21 to 3.24 Å]. Li has 4 O at 1.87 to 2.01 Å [LiO₄, with angles of 102 to 121°; 1 more O at 2.65 Å]. H has 1 O at 0.97 Å, and faces 1 O at 2.12 Å (O–H···O 174°). Si has 4 O (1 at 1.61, 2 at 1.62 and 1 at 1.64 Å) [SiO₄ tetrahedron, angles 106 to 114°]. B1 and B2 have 4 O at 1.44 to 1.51 Å. B3 has 3 O (2 at 1.37 and 1 at 1.40 Å). O1 and O2 have 1 B at 1.46 to 1.49 Å, 1 Si at 1.62 to 1.64 Å (B–O–Si 124 to 128°) and 1 Na at 2.24 to 2.31 Å. O3 and O5 have 1 B at 1.47 to 1.48 Å, 1 Si at 1.61 to 1.62 Å (B–O–Si 135°) and 1 Li at 1.87 to 1.91 Å. O4 and O6 have 2 B at 1.37 to 1.51 Å (117 to 120° apart) and 2 Na at 2.46 to 2.70 Å. O7 has 2 B at 1.44 and 1.45 Å (121° apart) and 1 Li at 1.90 Å. O8 has 1 H at 0.97 Å, 1 B at 1.40 Å and 1 Li at 2.01 Å. The shortest Li–Si distance is 2.95 Å, Na–B 3.00 Å, Na–Si 3.45 Å, Na–Na 3.57 Å and Si–Si 3.83 Å.", "DFT ends in this structure both from the starting structure and from a learned potential's guess.", "Formation energy: −2.495 eV per atom, from bcc Na (space group Im-3m), bcc Li (space group Im-3m), H₂ molecules, Si (space group Fd-3m), α-rhombohedral B (space group R-3m) and O₂ molecules.", "Magnetism: no moments survive from a start with parallel spins.", "Band gap (LAK): 5.86 eV, direct, at Γ."]}, "run_times": {"this_calculation": ["The learned potential PET-MAD, first guess at the structure, which DFT may not use (60 atoms): 22 s on 4 vCPUs (AMD EPYC).", "VASP, LAK single point, 3 runs (60 atoms): from 7.7 min (8 k-points, spin-polarised, light settings) to 16 min (40 k-points) on 16 vCPUs (AMD EPYC), summing to 36 min.", "The learned potential PET-OMat, finite-difference Hessian to precondition DFT's relaxation, 2 runs (60 atoms): 24 to 26 s each on 4 vCPUs (AMD EPYC).", "VASP, LAK relaxation, 2 runs (60 atoms): 29 min (8 k-points, 9 steps) and 43 min (6 k-points, 14 steps) on 16 vCPUs (AMD EPYC).", "VASP, LAK single point with band energies (60 atoms, 18 k-points, bands at 79 k-points): 72 min on 16 vCPUs (AMD EPYC).", "Together these used 48 vCPU-hours."]}}